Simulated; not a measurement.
{"formula": "Ba4Bi3O10", "space_group": "I4/mmm", "property": "optical response and colour of a metal", "method": {"name": "r²SCAN", "program": "dft", "known_error": "In our tests on 21 metals, its reflectance near 633 nm missed the measured one by 4 percentage points in the median, but by 19 to 28 in copper, TiN and AuAl₂, and in an earlier test by 38 in VN."}, "notes": ["The spectrum is that of independent particles, without local fields or spin–orbit coupling. The free electrons' damping isn't calculated, but taken as 0.1 eV. The transitions between bands are smeared by 0.1 eV, and their lifetimes, which would smooth peaks and dips, are left out.", "A reflectance is a flat surface's at normal incidence, and the colour is that of its mirror reflection in daylight. They and ε are means over polarisations. The film is free-standing and has that mean ε, and the sunlight is AM1.5G. The sphere is far smaller than the wavelength, and a value for a range is a mean over photon energy. The dip is the lowest clear local minimum from 390 to 750 nm, and its place is only rough.", "The lowest plasmon is taken as the first energy at which ε₁ rises through zero with an ε₂ under 2, or under 5 if that zero is sharp. The strongest peak of energy loss can lie far higher."], "caution": "Some of these results are doubtful; see the notes after them.", "structure": {"cell": {"a": 4.373, "c": 30.909}, "sites": [["Ba", "4e", 0, 0, 0.296], ["Ba", "4e", 0, 0, 0.4306], ["Bi", "2a", 0, 0, 0], ["Bi", "4e", 0, 0, 0.1427], ["O", "4c", 0, 0.5, 0], ["O", "4e", 0, 0, 0.0706], ["O", "4e", 0, 0, 0.2138], ["O", "8g", 0, 0.5, 0.1414]], "relaxed_in": "r²SCAN", "starting_structure": "a calculated one from the Alexandria database"}, "values": {"unscreened_plasma_energy_of_free_electrons_eV": 3.0, "least_unscreened_plasma_energy_over_polarisations_eV": 0.11, "polarisation_of_plasmon_and_onset": "across c", "lowest_plasmon_eV": 1.67, "interband_onset_eV": 2.76, "width_of_clear_window_above_plasmon_eV": 1.09, "reflectance_percent": {"450 nm": 14, "550 nm": 7, "633 nm": 2, "650 nm": 1}, "permittivity_at_633_nm": {"ε1": 1.8, "ε2": 0.12}, "dip_in_reflectance": {"wavelength_nm": 680, "reflectance_percent": 1}, "interband_ε2": {"0.5 eV": 6.0, "0.75 eV": 3.8, "1 eV": 15, "1.25 eV": 0.06, "1.5 eV": 0.02, "2 eV": 0.0, "3 eV": 1.7, "5 eV": 3.1}, "colour_CIELAB": {"L*": 32, "a*": -8, "b*": -19, "C*": 21}, "sunlight_absorbed_by_an_opaque_piece_percent": 57, "daylight_through_a_10_nm_film_percent": 96, "width_of_hyperbolic_range_eV": 0.27, "absorption_of_a_small_sphere_in_water_um2_per_um3": {"400 to 700 nm": 3.3, "700 to 1350 nm": 24}, "mean_interband_ε2_from_800_to_2500_nm": 4.8}, "ground_state": {"method": "r²SCAN", "program": "dft", "energy_above_hull_meV_per_atom": 22, "magnetic_order": "none"}, "notes_on_the_results": {"notes": ["The free electrons' plasma energy is 3.00 eV (3.7 across c and 0.1 along c). The plasmon is given for light polarised across c, where the crystal conducts best. With the transitions between bands, the lowest plasmon lies at 1.67 eV, where that polarisation's ε₁ rises through zero and ε₂, with the free electrons' part, is 0.31. By axis, the lowest plasmons are: 1.67 eV across c and 1.65 eV along c.", "Up to 8 eV, the mean ε₂ of the transitions between bands has local peaks of 10 at 0.4 eV, 19 at 0.9 eV, 3.5 at 4.6 eV and 4.9 at 6.8 eV. For light polarised across c, the ε₂ of the transitions between bands first reaches 1 at 2.76 eV. It stays under 1 from the plasmon up to 2.76 eV, which is a clear window of 1.09 eV.", "At 633 nm, depending on the polarisation, it reflects 1% across c and 4% along c, a contrast of 2 points by the unrounded values.", "Between 0.5 and 5 eV, a small sphere of it in water absorbs with its most prominent peak at 1.28 eV, where its cross-section for each volume is 132 μm² per μm³ and ε is −3.5 + 0.68i for the polarisation that absorbs most. The sphere's plasmon needs ε₁ near −3.5 and a small ε₂.", "From 0.56 eV to 0.83 eV the crystal is hyperbolic: ε₁ is negative for one polarisation and positive for another, and in both larger in size than ε₂. The loss matters least at 0.71 eV, where ε is −22 + 3.7i across c and 29 + 4.5i along c. Its lower end is set by the positive ε₁, and just beyond it ε is 5.0 + 7.3i along c. Its upper end is set by the positive ε₁, and just beyond it ε is 36 + 41i along c.", "Along the direction that has next to no free electrons, ε₁ is negative near 1.2 eV, just above a strong transition between bands. Local fields would move that resonance up, and its lifetime, which the smearing here gives no far tail, would weaken it. So a contrast, a colour or a hyperbolic range that rests on it is unreliable.", "The remaining notes are on the crystal's structure and ground state.", "Another structure of this formula, one built by analogy with a form of Ba₄Sn₃O₁₀, in space group P-1, lies 22 meV per atom below the crystal.", "By the formula's charges, its Bi has a partly filled s shell, so in the real crystal those ions may split into two valences and open a gap. In our tests BaBiO₃, SrBiO₃ and BiO₂ were metals with one Bi site, but had gaps in lower forms with two."]}, "run_times": {"this_property": ["r²SCAN single point with independent-particle optics (17 atoms, 200 k-points, 107 empty bands): 48 min on 4 vCPUs (AMD EPYC)."]}}